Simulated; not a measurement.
{"formula": "Rh5Ga3", "space_group": "Cmmm", "property": "Bader charges", "method": {"name": "r²SCAN, with Bader's analysis of the density", "program": "our DFT code", "known_error": "In our tests on over 100 crystals, our DFT code's and VASP's mean charges of an element differed by 0.01 e in the median, and by about 0.3 e at most, in perchlorates, where our DFT code's match a calculation with all the electrons."}, "notes": ["Sites are numbered by element in the order of the structure's list, and are given only where an element's atoms differ by 0.05 e or more.", "A Bader charge is not an oxidation state: in a salt it's usually smaller, and in an alloy it also counts how the atoms share the space.", "Our own script averages the atoms' charges, and gives any maximum of the density on a bond between two like atoms of a non-metal or metalloid to those atoms.", "Electrons between the atoms, as in an electride, count as an atom's unless the density has a maximum there."], "values": {"mean_charges_e": {"Rh": -0.4, "Ga": 0.66}, "charges_of_unlike_sites_e": {"Rh1": -0.2, "Rh2": -0.42, "Rh3": -0.47}, "mean_basin_volumes_Å3": {"Rh": 15.4, "Ga": 10.9}}, "structure": {"cell": {"a": 6.557, "b": 8.267, "c": 4.052}, "sites": [["Rh", "2a", 0, 0, 0], ["Rh", "4e", 0.25, 0.25, 0], ["Rh", "4h", 0.2786, 0, 0.5], ["Ga", "2b", 0.5, 0, 0], ["Ga", "4j", 0, 0.2237, 0.5]], "relaxed_in": "r²SCAN", "starting_structure": "a calculated one from the Alexandria database"}, "ground_state": {"method": "r²SCAN", "program": "our DFT code", "energy_above_hull_meV_per_atom": 29, "magnetic_order": "none"}, "run_times": {"this_property": ["Our DFT code, r²SCAN single point with Bader charges (8 atoms, 768 k-points): 29 s on 4 vCPUs (AMD EPYC)."]}}